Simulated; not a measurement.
{"formula": "Cs2PbO2", "space_group": "P-1", "property": "band gap under pressure", "method": {"name": "r²SCAN+rVV10, from cells of slightly less and more volume with the shape and atoms relaxed, at 0 K", "program": "dft", "known_error": "In our tests of r²SCAN on nine mostly stiff crystals without moments, the gap's dE/d ln V was on average 1.0 eV from the measured one and its dE/dP 7 meV per GPa, though a soft crystal's error per GPa can be many times that."}, "notes": ["The slopes leave out spin–orbit coupling, which can change them.", "The remaining notes are on the crystal's structure and ground state.", "The gap in r²SCAN+rVV10 is typically 20 to 30% too narrow, by our tests."], "caution": "Some of these results are doubtful; see the notes after them.", "structure": {"cell": {"a": 7.798, "b": 8.022, "c": 10.778, "alpha": 77.19, "beta": 70.15, "gamma": 60.8}, "sites": [["Cs", "2i", -0.0023, 0.2501, 0.497], ["Cs", "2i", 0.012, 0.0545, 0.1774], ["Cs", "2i", 0.4643, 0.9278, 0.8616], ["Cs", "2i", 0.4947, 0.4424, 0.8132], ["Pb", "2i", 0.0349, 0.5575, 0.1259], ["Pb", "2i", 0.4918, 0.2001, 0.5293], ["O", "2i", 0.1919, 0.3161, 0.9904], ["O", "2i", 0.2074, 0.7086, 0.0264], ["O", "2i", 0.2921, 0.9135, 0.3591], ["O", "2i", 0.3344, 0.015, 0.6222]], "relaxed_in": "r²SCAN+rVV10", "starting_structure": "a calculated one from the Materials Project"}, "values": {"gap_slope_with_pressure_meV_per_GPa": 12.8, "gap_slope_with_log_volume_eV": -0.27, "least_direct_gap_slope_with_log_volume_eV": -0.27, "hydrostatic_bulk_modulus_GPa": 21.3}, "ground_state": {"method": "r²SCAN+rVV10", "program": "dft", "energy_above_hull_meV_per_atom": 0, "band_gap_eV": 2.09, "band_gap_with_spin_orbit_eV": 2.08, "magnetic_order": "none"}, "notes_on_the_results": {"notes": ["With 2% less and more volume (steps of 0.02 in ln V), and the shape and atoms relaxed, the pressure changes by +0.45 and −0.40 GPa, which is a bulk modulus of 21.3 GPa. Each 1% of volume changes a by 0.16%, b by 0.31% and c by 0.38%, and the angles too.", "The r²SCAN+rVV10 gap changes by +6 meV when squeezed and by −5 meV when stretched, so dE/d ln V is −0.27 eV and dE/dP is 12.8 meV per GPa.", "The gap stays direct, so the least direct gap has nearly the same slope.", "A slope of under 1 eV in the volume is within the method's error, so even its sign is unsure."]}, "run_times": {"this_property": ["r²SCAN+rVV10 relaxation in a fixed cell, 9 runs (20 atoms, 80 k-points): from 29 s (3 steps) to 52 s (5 steps) on 16 vCPUs (AMD EPYC), summing to 6.5 min.", "r²SCAN+rVV10 single point with band energies, 3 runs (20 atoms, 18 k-points): from 10 s (bands at 21 k-points) to 13 s (bands at 41 k-points) on 16 vCPUs (AMD EPYC), summing to 34 s.", "Together these used 1.9 vCPU-hours."]}}